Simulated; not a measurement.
{"step": "cyclo[CCCHCHCH]* → cyclo[CCCCHCH]* + H*", "face": "Ti₅Si₃(0001)", "about": "Part of a network of reactions for the thermal atomic layer deposition of Ti5Si3 on itself. The slab was cut from the crystal at rev-vdW-DF2's lattice (a = 7.444, c = 5.105 Å), and is 7.7 Å thick, with its lowest 53% of atoms held and Si and Ti outermost. In rev-vdW-DF2 it had the lowest surface energy of 13 endings of 3 low-index faces that aren't polar, each in its smallest cell, at chemical potentials midway between those of the film's equilibria with its two neighbouring solids. It's a magnet in rev-vdW-DF2, with up to 0.3 μB on an atom, and the learned potentials that proposed its structures take no spin. In rev-vdW-DF2's tests of this slab with Cl, CO and an adatom, a finer k-mesh than the energies' moved an energy of adsorption by up to 0.005 eV (0.2%), and more held layers by 0.08 eV (3.8%), where the percentages are of those energies' mean size. The moments lie in the slab's held underside, and the calculated crystal has none. They vary by a few μB a cell with the method and the k-mesh, at little cost in energy. r²SCAN+rVV10 would make the clean slab a stronger magnet, and 10 meV an atom lower than without spin, but that state isn't used.", "method": "Plane-wave PAW DFT in our DFT code. rev-vdW-DF2 made the structures and vibrations, from starts that learned potentials proposed, and r²SCAN+rVV10, optB88-vdW and RPBE are single points on those structures. optB88-vdW is close kin to rev-vdW-DF2, so their agreement shows little, and RPBE has no dispersion, so it binds large fragments too weakly. A star marks what is adsorbed. Each fragment is alone in its cell on a clean face, where a film that grows is crowded and rough. Energies are electronic, with no zero-point energy unless they say so. The slab is Ti54Si36, with its lowest 48 atoms held, in a cell of 1.44 nm² by 25 Å, with a dipole correction. Its k-mesh is 2×2 shifted for structures and 3×3 shifted for energies, which are extrapolated from a Gaussian smearing of 0.2 eV. Each energy had a search for lower electronic states. rev-vdW-DF2's also tested for a magnet, and the other methods have spin only where it found one. Wavenumbers are with the slab held still, so by the reduced mass the stretch of a bond to one of its atoms is too low, by up to about half where that atom is much the lighter. Reactants and products are each at their lowest found, and apart, from runs that aren't among those timed here. Atoms count as bonded within 1.22 times the sum of their covalent radii plus 0.1 Å, and hollows of different stacking aren't told apart.", "search": "The learned potential PET-MAD began 18 scans and 40 guesses with the bonds half made, and refined the lowest, which it also tried at 24 other places. Another learned potential climbed from 32 copies of the lowest tops. DFT tried 2 of the lowest paths, and a lower one may exist. Moves between sites and conformers are taken to be faster than the step. One calculator jumped between all these structures, which is the likely cause of any warning on its trajectory's energy.", "known_errors": ["Against 15 barriers of small molecules on Ru, Rh, Ir and NiAl, derived from measurements (three are those of functionals that match molecular beams, one of them RPBE), the mean absolute error was 0.41 eV (46% of the mean size) in rev-vdW-DF2, 0.50 (55%) in r²SCAN+rVV10, 0.35 (39%) in optB88-vdW and 0.16 (18%) in RPBE. On average rev-vdW-DF2 put the 7 from the gas 0.56 eV (77%) too low, the 5 splittings on the surface 0.29 eV (31%) too low and the 3 recombinations 0.28 eV (22%) too high. In rev-vdW-DF2, 29 differences between them of over 0.2 eV (0.87 on average) were 58% off, and 86% had the right sign. So rev-vdW-DF2 missed our pass mark (0.2 eV and 25%, with differences under 50% off and 85% right in sign). RPBE met it. Trends between faces are barely tested. No measured case had a halogen, a precursor or a large ligand, or was on Mo or a silicide.", "A random 162 steps were searched again on PET-MAD alone, about three times as hard and from another seed. In rev-vdW-DF2 its top was over 0.1 eV lower (about 14% of a typical barrier) in 24, and that much higher in 11. Only 10 of the lower ones were converged saddles that lead to the products, and those were at most 0.5 eV lower.", "As a test of the program alone, VASP made r²SCAN+rVV10 single points on the same structures for 1099 steps of smaller fragments without spin. Its barriers differed from our DFT code's by a mean 0.004 eV (0.6% of their mean size), and by at most 0.03."], "outcome": "The top is a saddle that was converged on DFT's forces, with a negative curvature along its mode. DFT relaxations from its two sides gave the structures before and after it. Those could stop at 0.05 eV/Å, so either may be a shelf and no true minimum.", "top_above_the_reactants_eV": {"rev-vdW-DF2": 1.29, "r²SCAN+rVV10": 1.36, "optB88-vdW": 1.37, "RPBE": 1.44, "range": "0.15 eV, 11% of their mean size (0.08 eV without RPBE)"}, "reaction_energy_eV": {"rev-vdW-DF2": -0.99, "r²SCAN+rVV10": -1.05, "optB88-vdW": -0.93, "RPBE": -0.78, "range": "0.27 eV, 29% of their mean size (0.12 eV without RPBE)", "signs": "agree"}, "rates": {"about": "By transition-state theory, at kT/h over the highest in free energy of the top and the two sides, with no tunnelling, diffusion or count of equivalent paths. Where two fragments meet, a constant is per site, and is to be multiplied by both coverages. The adsorbate's atoms vibrate harmonically on a rigid slab, with imaginary modes and those under 50 cm⁻¹ raised to that, which understates the entropy of what is loosely bound.", "°C": [200, 300, 400], "forward": {"rev-vdW-DF2_zero_point_change_to_the_top_eV": -0.17, "rev-vdW-DF2_prefactor_over_the_top_at_300_°C_per_s": "5.5e+12", "log10_rate_constant_per_s": {"rev-vdW-DF2": [0.8, 2.9, 4.4], "r²SCAN+rVV10": [0.0, 2.2, 3.8], "optB88-vdW": [-0.1, 2.2, 3.8], "RPBE": [-0.9, 1.6, 3.3], "range": [1.7, 1.3, 1.1], "range_without_RPBE": [0.9, 0.7, 0.6]}}, "backward": {"rev-vdW-DF2_zero_point_change_to_the_top_eV": -0.06, "rev-vdW-DF2_prefactor_over_the_top_at_300_°C_per_s": "1.3e+13", "log10_rate_constant_per_s": {"rev-vdW-DF2": [-10.6, -6.4, -3.4], "r²SCAN+rVV10": [-12.0, -7.6, -4.5], "optB88-vdW": [-10.9, -6.6, -3.6], "RPBE": [-10.0, -5.9, -3.0], "range": [2.0, 1.7, 1.5], "range_without_RPBE": [1.4, 1.2, 1.1]}}}, "in_rev-vdW-DF2": {"apart": {"cyclo[CCCHCHCH]*": "C to 3 Ti; C to 1 Si and 2 Ti; C to 1 Ti (×2); C to 2 Ti", "cyclo[CCCCHCH]*": "C to 3 Ti; C to 1 Si and 2 Ti (×2); C to 1 Ti (×2)", "H*": "H to 3 Ti"}, "along_the_path": {"before": {"eV_against_the_top_on_the_structures_mesh": -1.3, "parting_C7–H8_Å": 1.1, "bonded": "C to 3 Ti; C to 1 Si and 2 Ti; C to 1 Ti (×2); C to 2 Ti"}, "top": {"eV_against_the_top_on_the_structures_mesh": 0.0, "parting_C7–H8_Å": 1.68, "bonded": "C to 3 Ti; C to 1 Si and 2 Ti; C to 1 Ti (×2); C to 2 Ti; H to 1 Si and 1 Ti"}, "after": {"eV_against_the_top_on_the_structures_mesh": -0.94, "parting_C7–H8_Å": 2.86, "bonded": "C to 3 Ti; C to 1 Si and 2 Ti (×2); C to 1 Ti (×2); H to 1 Si and 2 Ti"}}, "at_the_top": {"bonds_to_the_slab_Å": {"C1–Ti(s)": [2.05, 2.12, 2.25], "C2–Si(s)": [1.97], "C2–Ti(s)": [2.22, 2.33], "C3–Ti(s)": [2.37], "C5–Ti(s)": [2.44], "C7–Ti(s)": [2.14, 2.38], "H8–Si(s)": [1.79], "H8–Ti(s)": [1.88]}, "own_bonds_Å": {"C1–C2": 1.47, "C2–C3": 1.45, "C3–H4": 1.09, "C3–C5": 1.42, "C5–H6": 1.09, "C1–C7": 1.41, "C5–C7": 1.43}, "bader_charge_e": -2.26, "bader_charges_e": {"C1": -0.73, "C2": -0.82, "C3": -0.1, "H4": 0.06, "C5": -0.1, "H6": 0.07, "C7": -0.4, "H8": -0.25}, "work_function_eV": {"clean": 4.54, "with_it": 4.39}, "d_band_centre_of_the_bonded_atoms_when_clean_eV": 0.95, "moment_of_the_cell_μB": {"clean": 2.07, "with_it": 0.54}, "largest_move_of_a_slab_atom_Å": 0.4, "wavenumbers_cm-1": "1094i 186 223 263 320 374 393 562 621 787 810 843 857 913 1013 1043 1081 1137 1217 1293 1323 1336 3105 3119", "structure_Å": "C1 0.00 0.00 0.97; C2 1.11 -0.88 1.33; C3 0.52 -1.89 2.19; H4 1.07 -2.72 2.63; C5 -0.88 -1.68 2.27; H6 -1.58 -2.32 2.80; C7 -1.20 -0.51 1.52; H8 -2.75 -0.37 0.88; Ti(s) -0.21 -1.99 -0.05; Ti(s) -1.64 0.74 -0.16; Ti(s) 1.47 0.84 -0.19; Si(s) 2.43 -1.54 0.01; Si(s) -2.79 -1.69 -0.32"}}, "doubts": ["Some of these results are doubtful; see the notes after them."], "notes_on_the_results": {"doubts": ["cyclo[CCCHCHCH]* has no spin in r²SCAN+rVV10, which would make the slab a stronger magnet. Its energy includes rev-vdW-DF2's change with spin less the clean slab's, of -0.01 eV.", "cyclo[CCCHCHCH]* had the program's warning on its electronic state: unconfirmed state.", "cyclo[CCCCHCH]* has no spin in r²SCAN+rVV10, which would make the slab a stronger magnet. Its energy includes rev-vdW-DF2's change with spin less the clean slab's, of 0.00 eV.", "cyclo[CCCCHCH]* had the program's warning on its electronic state: unconfirmed state.", "H* has no spin in r²SCAN+rVV10, which would make the slab a stronger magnet. Its energy includes rev-vdW-DF2's change with spin less the clean slab's, of -0.03 eV.", "H* had the program's warning on its electronic state: changed order, unconfirmed state.", "The top has no spin in r²SCAN+rVV10, which would make the slab a stronger magnet. Its energy includes rev-vdW-DF2's change with spin less the clean slab's, of -0.01 eV.", "The top had the program's warning on its electronic state: unconfirmed state."]}, "run_times": ["a search for a fragment's poses with the learned potential PET-MAD (98 atoms): 720 s on 16 vCPUs (AMD EPYC).", "a search for a step's saddles with the learned potential PET-MAD (98 atoms): 849 s on 16 vCPUs (AMD EPYC).", "rev-vdW-DF2 search for a saddle and its ends in our DFT code, with the learned potential PET-MAD choosing the steps (98 atoms): 3,981 s on 16 vCPUs (Intel Xeon).", "rev-vdW-DF2 relaxation of a slab in our DFT code (90 atoms): 360 s on 16 vCPUs (AMD EPYC).", "rev-vdW-DF2 single point on a slab in our DFT code, with a search for lower electronic states, 5 runs (90 to 98 atoms): 38 to 9,352 s each on 16 vCPUs (AMD EPYC, Intel Xeon).", "r²SCAN+rVV10 single point on a slab in our DFT code, with a search for lower electronic states, 2 runs (90 to 98 atoms): 334 to 452 s each on 16 vCPUs (Intel Xeon).", "optB88-vdW single point on a slab in our DFT code, with a search for lower electronic states, 2 runs (90 to 98 atoms): 889 to 1,024 s each on 16 vCPUs (AMD EPYC).", "RPBE single point on a slab in our DFT code, with a search for lower electronic states, 2 runs (90 to 98 atoms): 1,175 to 1,780 s each on 16 vCPUs (AMD EPYC, Intel Xeon).", "searches for saddles and their ends with a learned potential, and not DFT (98 atoms): 24 s on one shared H100.", "rev-vdW-DF2 force constants of an adsorbate by finite differences in our DFT code, 2 runs (98 atoms): 1,379 to 1,559 s each on 16 vCPUs (AMD EPYC, Intel Xeon)."]}